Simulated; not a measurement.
{"series": "The residual resistivity of aluminides with N on sites of the other element, about 6 for each 100 of all the crystal's sites", "what_changes": "the host", "about": "These values are gathered from the members' own records, and the series may have further members that aren't given here. A pair of members is compared in the methods that have both. The methods disagree on it if two put it in opposite orders, each by more than any stated margin, and it's otherwise too close to tell if one is within that margin. Signs are counted likewise. A percentage is null where the mean size is within the margin. Agreement between methods doesn't show that they're right.", "quantities": [{"quantity": "the residual resistivity, in µΩ·cm", "methods_and_checks": ["The Kubo–Greenwood formula on plane-wave DFT in VASP, with our own extrapolation from an added scattering rate η to none, in three random supercells of about 200 sites, with their atoms at rest after relaxations by a learned potential and then PBEsol. The cells' scatter leaves a value unsure by several per cent or more, in all the methods alike, so close members' order is unsure. We didn't calculate whether a crystal would hold so much disorder. We compared about 680 of our results with about 3 defects for each 100 sites, in PBEsol, with the dilute limit by another method and program, which they needn't match exactly. In hosts with ample carriers, about 530 defects with no spin gave a median of 0.99 times that limit, with four fifths between 0.78 and 1.22 times, and all between 0.3 and 2.5. Another 70 weak scatterers, whose limit is under 5 µΩ·cm, gave 0.8 to 2.3 times, and 34 that were run with spin 0.2 to 1.9. In semimetals and other hosts with few carriers, 46 gave 0.1 to 3.3 times. That leaves out the cases that we call unresolved and ten whose guests lay in another place, and no larger amount was compared. The functionals share these errors, so their spread is no bound on them. This method narrowly passed its lab check on crystals. r²SCAN (or PBEsol, for three with moments) was off by a factor of 1.32 on average, where our limit for passing is 1.35, against the measured residual resistivities of 21 crystals with 2 to 26% of vacancies or solutes. It gave 0.6 to 1.3 times the measured value, but 3.5 times for one nitride whose perfect crystal is unstable. It put in the right order all ten pairs that differ only in amount, and whose measured values differ by over 20%. None had interstitials or exchanged atoms, and none was of NiAl, TiN, Ru, Mo, Rh or Ir."], "members": [{"member": "CuAl (space group C2/m), with 6.0 for each 100 of all its sites, which is 12% of its Cu sites", "note": "In the relaxation up to 12% of a cell's atoms on sites moved by over 0.6 Å, so the lattice has partly rebuilt itself, and the name says only how it began.", "r²SCAN": 103.0, "PBEsol": 96.5, "LDA": 95.6}, {"member": "Ni2Al3 (D513), with 6.0 for each 100 of all its sites, which is 15% of its Ni sites", "note": "In the relaxation up to 15 of a cell's atoms on sites moved by over 0.6 Å, so many of its defects may have changed their form, and the name says only how they began.", "r²SCAN": 124.0, "PBEsol": 117.0, "LDA": 117.0}], "agreement": {"margin": 2.0, "all methods": {"on_each_member's_sign": {"agree": 2, "disagree": 0}, "on_each_pair's_order": {"agree": 1, "disagree": 0}}, "PBEsol against r²SCAN": {"on_each_member's_sign": {"agree": 2, "disagree": 0}, "on_each_pair's_order": {"agree": 1, "disagree": 0}, "mean_difference": -6.75, "mean_absolute_difference_as_percent_of_the_mean_size": 5.9, "mean_absolute_difference_in_changes_between_members_as_percent_of_their_mean_size": 2.4}, "LDA against r²SCAN": {"on_each_member's_sign": {"agree": 2, "disagree": 0}, "on_each_pair's_order": {"agree": 1, "disagree": 0}, "mean_difference": -7.2, "mean_absolute_difference_as_percent_of_the_mean_size": 6.3, "mean_absolute_difference_in_changes_between_members_as_percent_of_their_mean_size": 1.9}}}]}